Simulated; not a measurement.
{"formula": "K4AtBr3", "space_group": "Cmmm", "property": "refractive index and optical absorption", "method": {"name": "r²SCAN+rVV10 by independent particles, moved to HSE06's gap, without excitons, local fields, phonons or spin–orbit coupling", "program": "dft", "known_error": "In our tests on 54 crystals with direct gaps over 1.2 eV, it missed the refractive index measured below the gap by 3% on average, while Abbe numbers were about a quarter too high, and absorption near the edge was often only half the measured."}, "notes": ["If p, d or f levels of At form a band edge, spin–orbit coupling mixes them, which can shrink the spread between polarisations.", "The onsets rest on HSE06's gap, which is too narrow in such halides, and leave out excitons, which lower a real edge and so take back part of that error. In our tests on five, that gap lay from 1.5 eV under the measured edge of absorption to 0.3 above it.", "The remaining notes are on the crystal's structure and ground state.", "Nearly all the compounds of At from which the hull is built are copies of like elements' compounds, so a missing competing phase is likelier than usual.", "Spin–orbit coupling, left out unless a result names it, is strong in At. In our r²SCAN tests it raised four astatides' formation energies by 0.2 eV per At atom, lowered KAtF₄'s by as much, and narrowed the astatides' gaps by up to 0.9 eV.", "The gap in r²SCAN+rVV10 is typically 20 to 30% too narrow, by our tests.", "With spin–orbit coupling a gap in r²SCAN+rVV10 is usually too narrow, so it needn't be nearer the real one than the gap without."], "caution": "Some of these results are doubtful; see the notes after them.", "structure": {"cell": {"a": 9.496, "b": 13.424, "c": 4.743}, "sites": [["K", "4g", 0.2333, 0, 0], ["K", "4j", 0, 0.242, 0.5], ["At", "2c", 0.5, 0, 0.5], ["Br", "2d", 0, 0, 0.5], ["Br", "4e", 0.25, 0.25, 0]], "relaxed_in": "r²SCAN+rVV10", "starting_structure": "a guess, made by putting other elements into another crystal's structure, with its cell estimated from like compounds, by learned potentials and a fit to DFT's volumes"}, "values": {"refractive_index_at_long_wavelengths": 1.67, "electronic_permittivity": 2.81, "refractive_index_at_589_nm": 1.71, "birefringence_at_long_wavelengths": 0.002, "birefringence_at_589_nm": 0.003, "abbe_number": 30, "onset_of_direct_absorption_at_1_per_μm_eV": 4.72, "onset_above_band_gap_eV": 0.28, "onset_of_direct_absorption_at_10_per_μm_eV": 5.8, "direct_absorption_at_589_nm_per_μm": 0, "efficiency_of_an_ideal_solar_cell_0.5_μm_thick_by_direct_absorption_percent": 0.0}, "ground_state": {"method": "r²SCAN+rVV10", "program": "dft", "energy_above_hull_meV_per_atom": 16, "magnetic_order": "none"}, "notes_on_the_results": {"notes": ["Every transition is moved up by 0.47 eV, which makes the least direct gap 4.44 eV, as in HSE06. That is also its band gap.", "The transition across r²SCAN+rVV10's least direct gap, at Γ, is allowed: its Kane energy 2|p|²/m is 1.24 eV, as a mean over polarisations (0.00 along a, 0.00 along b and 3.7 along c).", "Some polarisation reaches 1 per μm at 4.47 eV, and at 4.81 eV all of them do, a spread of 0.34 eV. By axis, it is first reached at 4.81 eV along a, 4.77 eV along b and 4.47 eV along c.", "Up to 11 eV, the mean ε₂, smoothed by 0.1 eV, has peaks of 4.1 at 7.5 eV, 3.8 at 9.2 eV and 3.2 at 10.3 eV.", "Spin–orbit coupling, which is left out, narrows the least direct gap by 0.69 eV, and may move the onsets by as much."]}, "run_times": {"this_property": ["HSE06 single point with band energies (8 atoms, 16 k-points, bands at 1 k-point): 15 s on 16 vCPUs (Intel Xeon).", "r²SCAN+rVV10 single point with independent-particle optics, 2 runs (8 atoms, 54 k-points): 21 s (1 k-point for the optics, 24 empty bands) and 1.8 min (52 empty bands, k·p interpolation between the k-points) on 4 vCPUs (Intel Xeon).", "Together these used 13 vCPU-minutes."]}}